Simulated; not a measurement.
{"formula": "C13H14FNO6", "space_group": "P-1", "property": "band gap", "method": {"name": "HSE06, without phonons or spin–orbit coupling, but for the values that name the coupling", "program": "dft", "known_error": ""}, "notes": ["HSE06's band edges were sought on its k-mesh, at points where the ground state's bands lie at or near their edges, and where its own levels pointed to a narrower gap. So a place that symmetry doesn't fix is usually taken from those bands, and is only rough.", "Coordinates of k are in the reciprocal axes of the conventional cell."], "values": {"band_gap_eV": 3.6, "gap_type": "indirect, but nearly direct", "valence_top_at": "zone-boundary point k = (0, 0.5, −0.5)", "conduction_bottom_at": "near k = (0.04, 0.27, 0.39)", "least_direct_gap_eV": 3.62, "least_direct_gap_at": "zone-boundary point k = (0, 0.5, −0.5)", "band_gap_with_spin_orbit_eV": 3.6}, "structure": {"cell": {"a": 7.325, "b": 7.876, "c": 12.393, "alpha": 90.14, "beta": 75.78, "gamma": 67.83}, "sites": [["C", "2i", 0.0318, 0.3131, 0.3895], ["C", "2i", 0.0329, 0.1842, 0.7053], ["C", "2i", 0.1766, 0.6682, 0.2317], ["C", "2i", 0.2049, 0.4909, 0.2915], ["C", "2i", 0.186, 0.6661, 0.5643], ["C", "2i", 0.2063, 0.6318, 0.1075], ["C", "2i", 0.226, 0.4617, 0.0626], ["C", "2i", 0.2222, 0.761, 0.0314], ["C", "2i", 0.2511, 0.4245, 0.949], ["C", "2i", 0.2522, 0.7235, 0.9173], ["C", "2i", 0.2619, 0.5559, 0.8763], ["C", "2i", 0.3858, 0.0589, 0.6944], ["C", "2i", 0.468, 0.1568, 0.6025], ["H", "2i", 0.1064, 0.3157, 0.4553], ["H", "2i", 0.1233, 0.1874, 0.3326], ["H", "2i", 0.1863, 0.7764, 0.5117], ["H", "2i", 0.2197, 0.3544, 0.1162], ["H", "2i", 0.2561, 0.6775, 0.6307], ["H", "2i", 0.2603, 0.2921, 0.9183], ["H", "2i", 0.2661, 0.8269, 0.8625], ["H", "2i", 0.2779, 0.5341, 0.5135], ["H", "2i", 0.2814, 0.5272, 0.788], ["H", "2i", 0.3715, 0.9279, 0.4372], ["H", "2i", 0.3874, 0.9291, 0.6627], ["H", "2i", 0.3846, 0.1796, 0.5386], ["H", "2i", 0.4688, 0.0335, 0.7586], ["H", "2i", 0.459, 0.2887, 0.6356], ["O", "2i", 0.0291, 0.4707, 0.3261], ["O", "2i", 0.0573, 0.1001, 0.6182], ["O", "2i", 0.1134, 1.0123, 0.1632], ["O", "2i", 0.1761, 0.1751, 0.7555], ["O", "2i", 0.2891, 1.022, -0.0028], ["O", "2i", 0.3665, 0.3907, 0.3054], ["N", "2i", 0.2085, 0.9435, 0.0668], ["F", "2i", 0.325, 0.7245, 0.2495]], "relaxed_in": "r²SCAN+rVV10", "starting_structure": "a measured one from the Crystallography Open Database"}, "ground_state": {"method": "r²SCAN+rVV10", "program": "dft", "energy_above_hull_meV_per_atom": 338, "band_gap_eV": 2.67, "magnetic_order": "none"}, "notes_on_the_results": {"notes": ["At their nearest, the two edges' k-points lie 0.23 Å⁻¹ apart.", "Spin–orbit coupling doesn't change the gap in r²SCAN on this structure, and so is taken not to change HSE06's.", "The remaining notes are on the crystal's structure and ground state.", "Its volume ends 6% smaller than in the measured structure from which it began. The calculation leaves out thermal and zero-point expansion."]}, "run_times": {"this_property": ["HSE06 single point with band energies (70 atoms, 18 k-points, bands at 7 k-points): 26 s on 32 vCPUs (AMD EPYC).", "r²SCAN single point, 2 runs (70 atoms): 5 s (18 k-points) and 13 s (75 k-points) on 16 vCPUs (AMD EPYC).", "r²SCAN single point with band energies, 2 runs (70 atoms, 18 k-points): 25 s (bands at 38 k-points) and 33 s (bands at 96 k-points) on 16 vCPUs (Intel Xeon).", "r²SCAN+SOC single point with band energies (70 atoms, 18 k-points, with a search for the band edges over many further k-points): 57 s on 16 vCPUs (Intel Xeon).", "Together these used 49 vCPU-minutes.", "Of these, the runs added for a study of the band edges with spin–orbit coupling (methods run: r²SCAN, r²SCAN+SOC) used 35 vCPU-minutes.", "A calculation may also rest on runs that weren't added for it."]}}